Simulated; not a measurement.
{"formula": "C14H13N5O5", "space_group": "P-1", "property": "relaxed structure and formation energy", "method": {"name": "r²SCAN+rVV10", "program": "dft", "known_error": "On molecular and organic crystals with hydrogen in our tests, none with a Hubbard U, it put 14 formation energies 0.1 eV per atom below their measured enthalpies, and made volumes 5% too small, on average. Its competing phases and elements may have used any of our builds. Put on one zero, their energies agreed within 0.13 meV per atom in nine of ten, but about one magnetic run in fifty ended in another state."}, "notes": ["The hull is built from a list of measured and predicted phases of these elements, in the same method. Most of those were relaxed by a learned potential and then loosely by DFT, which in a few left the potential's cell as it was.", "The formation energy leaves out zero-point energy, which matters with so much hydrogen, and in our tests those of compounds rich in N–H bonds lay 0.06 to 0.19 eV per atom below their measured enthalpies.", "The cohesive energy is relative to free atoms, and not to free molecules.", "An organic compound can lie far above the hull and still keep, since its bonds change only over high barriers.", "The groups are judged by their atoms' distances, and leave out bonds to metals.", "A label such as C1 counts that element's sites, in the structure's order.", "The formation energy is relative to graphite, H₂ molecules, O₂ molecules and N₂ molecules.", "Our list of phases has no other structure of this formula, so none was compared."], "caution": "Some of these results are doubtful; see the notes after them.", "structure": {"cell": {"a": 5.814, "b": 7.672, "c": 16.149, "alpha": 82.38, "beta": 81.01, "gamma": 86.44}, "sites": [["C", "2i", 0.0386, 0.4538, 0.1149], ["C", "2i", 0.0309, 0.4839, 0.807], ["C", "2i", 0.0707, 0.2212, 0.5222], ["C", "2i", 0.1015, 0.9716, 0.1008], ["C", "2i", 0.1086, 0.0574, 0.2458], ["C", "2i", 0.1638, 0.5025, 0.2333], ["C", "2i", 0.2074, 0.5481, 0.312], ["C", "2i", 0.2184, 0.9768, 0.1768], ["C", "2i", 0.2306, 0.6957, 0.5524], ["C", "2i", 0.2702, 0.4042, 0.1132], ["C", "2i", 0.2946, 0.6253, 0.4679], ["C", "2i", 0.4195, 0.9938, 0.319], ["C", "2i", 0.4413, 0.9012, 0.1822], ["C", "2i", 0.458, 0.0918, 0.7459], ["H", "2i", 0.0645, 0.8803, 0.7543], ["H", "2i", 0.0425, 0.9307, 0.9016], ["H", "2i", 0.0679, 0.5584, 0.9327], ["H", "2i", 0.071, 0.1539, 0.3956], ["H", "2i", 0.0316, 0.8422, 0.1014], ["H", "2i", 0.225, -0.0063, 0.0426], ["H", "2i", 0.2029, 0.4383, 0.7813], ["H", "2i", 0.2862, 0.1503, 0.7392], ["H", "2i", 0.3245, 0.4825, 0.4751], ["H", "2i", 0.3726, 0.5014, 0.3328], ["H", "2i", 0.4523, 0.6858, 0.4325], ["H", "2i", 0.4933, 0.0059, 0.3755], ["H", "2i", 0.4667, 0.1624, 0.8703], ["O", "2i", 0.255, 0.1566, 0.5399], ["O", "2i", 0.3491, 0.4315, 0.1845], ["O", "2i", 0.3592, 0.322, 0.9832], ["O", "2i", 0.3431, 0.6752, 0.6106], ["O", "2i", 0.381, 0.7292, 0.931], ["N", "2i", 0.0202, 0.7852, 0.5514], ["N", "2i", 0.0481, 0.6409, 0.3539], ["N", "2i", 0.0901, 0.6784, 0.4281], ["N", "2i", 0.2063, 0.0664, 0.3147], ["N", "2i", 0.4264, 0.3278, 0.0521]], "relaxed_in": "r²SCAN+rVV10", "before_relaxation": {"source": "a measured one from the Crystallography Open Database", "space_group": "P-1", "cell": {"a": 6.149, "b": 7.433, "c": 16.446, "alpha": 85.35, "beta": 85.97, "gamma": 83.67}, "sites": [["C", "2i", 0.0311, 0.4385, 0.1164], ["C", "2i", 0.0349, 0.4971, 0.8064], ["C", "2i", 0.0779, 0.2241, 0.5198], ["C", "2i", 0.0951, 0.9461, 0.102], ["C", "2i", 0.1101, 0.0435, 0.2447], ["C", "2i", 0.1497, 0.5027, 0.235], ["C", "2i", 0.1942, 0.5529, 0.314], ["C", "2i", 0.2127, 0.96, 0.1775], ["C", "2i", 0.2222, 0.6979, 0.5558], ["C", "2i", 0.2513, 0.4023, 0.1167], ["C", "2i", 0.2842, 0.6316, 0.471], ["C", "2i", 0.4175, 0.9916, 0.318], ["C", "2i", 0.4306, 0.8899, 0.1848], ["C", "2i", 0.4671, 0.0962, 0.7444], ["H", "2i", 0.0392, 0.9087, 0.7583], ["H", "2i", 0.0557, 0.9968, 0.8909], ["H", "2i", 0.0596, 0.5762, 0.9265], ["H", "2i", 0.061, 0.166, 0.4015], ["H", "2i", 0.0933, 0.818, 0.0922], ["H", "2i", 0.1709, 0.008, 0.0552], ["H", "2i", 0.1808, 0.4604, 0.7868], ["H", "2i", 0.3195, 0.1464, 0.7388], ["H", "2i", 0.3235, 0.4986, 0.4735], ["H", "2i", 0.3335, 0.5203, 0.3356], ["H", "2i", 0.4073, 0.6929, 0.4434], ["H", "2i", 0.4889, 0.0036, 0.3664], ["H", "2i", 0.4906, 0.1679, 0.8594], ["O", "2i", 0.2614, 0.1649, 0.5372], ["O", "2i", 0.3303, 0.4381, 0.1879], ["O", "2i", 0.3357, 0.3035, 0.9911], ["O", "2i", 0.3358, 0.6772, 0.6136], ["O", "2i", 0.4016, 0.7102, 0.9254], ["N", "2i", 0.0141, 0.7826, 0.5542], ["N", "2i", 0.0381, 0.644, 0.3548], ["N", "2i", 0.0816, 0.684, 0.4305], ["N", "2i", 0.2076, 0.061, 0.3132], ["N", "2i", 0.4071, 0.3271, 0.0575]]}}, "values": {"formation_energy_eV_per_atom": -0.166, "energy_above_hull_meV_per_atom": 346, "cohesive_energy_eV_per_atom": 4.94, "band_gap_eV": 1.91, "gap_is_direct": false, "least_direct_gap_eV": 1.96, "density_g_per_cm3": 1.56, "volume_Å3_per_atom": 9.52, "magnetic_order": "none", "covalent_groups_of_non_metals_per_formula_unit": {"C8H6N4O5": 1, "C6H7N": 1}, "dimensions_of_bonding": 0, "is_polar": false, "nearest_neighbours_Å": {"C–H": 1.08, "H–N": 1.08, "C–O": 1.21, "O–N": 1.23, "C–N": 1.29, "N–N": 1.33, "C–C": 1.37}, "neighbours": {"C1, C2, C13 and C14": "1 H at 1.08 to 1.09 Å and 2 C at 1.37 to 1.40 Å (C–C–C 105 to 120°)", "C3": "1 O at 1.21 Å and 2 N at 1.38 and 1.40 Å", "C4": "3 H at 1.09 Å and 1 C at 1.50 Å", "C5, C7 and C12": "1 H at 1.08 to 1.09 Å, 1 N at 1.29 to 1.34 Å and 1 C at 1.39 to 1.43 Å (N–C–C 118 to 123°)", "C6": "1 O at 1.36 Å and 2 C at 1.38 and 1.43 Å", "C8": "3 C (1 at 1.39, 1 at 1.40 and 1 at 1.50 Å)", "C9 and C10": "1 O at 1.21 to 1.35 Å, 1 N at 1.37 to 1.40 Å and 1 C at 1.37 to 1.52 Å", "C11": "2 H at 1.09 and 1.10 Å (109° apart), 1 N at 1.45 Å and 1 C at 1.52 Å (N–C–C 102°)", "H1, H2, H3, H5, H6, H7, H8, H9, H10, H11, H12 and H13": "1 C at 1.08 to 1.10 Å", "H4": "1 N at 1.08 Å, facing 1 N at 1.62 Å (N–H···N 179°)", "O1 and O4": "1 C at 1.21 Å", "O2": "2 C at 1.35 and 1.36 Å (106° apart)", "O3 and O5": "1 N at 1.23 to 1.24 Å", "N1": "1 H at 1.08 Å and 2 C at 1.37 and 1.38 Å (C–N–C 113°)", "N2": "1 C at 1.29 Å and 1 N at 1.33 Å (C–N–N 117°)", "N3": "1 N at 1.33 Å and 2 C at 1.40 and 1.45 Å", "N4": "2 C at 1.34 Å (119° apart)", "N5": "2 O at 1.23 and 1.24 Å (124° apart) and 1 C at 1.40 Å"}, "lowest_mixture_of_other_formulas": [{"formula": "NH4CH2O2N", "space_group": "Ibam", "share_of_atoms": 0.52, "formation_energy_eV_per_atom": -0.731, "structure_is_from": "the Materials Project"}, {"formula": "C", "share_of_atoms": 0.318}, {"formula": "NH4HCO3", "space_group": "Pccn", "share_of_atoms": 0.135, "formation_energy_eV_per_atom": -0.965, "structure_is_from": "the Materials Project"}, {"formula": "N2", "space_group": "P4_2/mnm", "share_of_atoms": 0.027, "formation_energy_eV_per_atom": -0.047, "structure_is_from": "the Materials Project"}], "energy_above_that_mixture_meV_per_atom": 346}, "measured": ["Measured at 110 K: a = 6.149 Å, b = 7.433 Å, c = 16.446 Å, α = 85.35°, β = 85.97° and γ = 83.67° (Vangala et al., CrystEngComm, 2013; COD 7209109). The relaxed volume is 5.2% smaller. In the measured cell, the relaxed fractional coordinates put every atom but H within 0.24 Å of its measured place, and every H within 0.53 Å. A measured place of H is often rough, above all where it was found with X-rays, which hardly see H and put it too near the atom that it is bonded to."], "notes_on_the_results": {"notes": ["DFT reaches this structure both by itself and after a learned potential has taken the relaxation's first steps. No distortion of lower symmetry was looked for, except any that an order of spins or orbitals brings, so the crystal may be unstable against one.", "Its volume ends 5% smaller than in the measured structure from which it began. The calculation leaves out thermal and zero-point expansion.", "The strongest bonds, judged by their lengths, form separate C₈H₆O₅N₄ and C₆H₇N groups, and the shortest contact between those is H–N at 1.62 Å. Between atoms other than H it is N–N at 2.70 Å.", "No moments survive from a start with parallel spins.", "The band gap is indirect, from the zone-boundary point k = (0, 0, 0.5) to the zone-boundary point k = (0.5, 0, 0.5). The least direct gap lies at the zone-boundary point k = (0.5, 0, 0). Here k is in the reciprocal axes of the conventional cell.", "In our tests on crystals of molecules, so narrow a gap in r²SCAN+rVV10 was typically 25 to 40% narrower than HSE06's, which may itself be too narrow."]}, "run_times": {"relaxation_and_ground_state": ["The learned potential PET-MAD, first guess at the structure, which DFT may not use (74 atoms): 87 s on 4 vCPUs (AMD EPYC).", "r²SCAN+rVV10 single point, 2 runs (74 atoms, 18 k-points, spin-polarised): 19 to 20 s each on 16 vCPUs (AMD EPYC).", "r²SCAN+rVV10 relaxation, 5 runs (74 atoms): from 15 s (18 k-points, 2 steps) to 69 s (18 k-points, 20 steps) on 16 vCPUs (AMD EPYC), summing to 3.2 min.", "r²SCAN+rVV10 single point with band energies, 2 runs (74 atoms, 18 k-points): 20 s (bands at 30 k-points) and 35 s (bands at 72 k-points) on 16 vCPUs (AMD EPYC).", "Together these used 82 vCPU-minutes."]}}